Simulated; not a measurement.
{"formula": "BiO2", "space_group": "Pmc2_1", "property": "band gap", "method": {"name": "HSE06, without phonons or spin–orbit coupling, but for the values that name the coupling", "program": "dft", "known_error": "In our tests on 150 semiconductors to which it gave 1 to 4 eV, HSE06 missed the measured gap by 0.3 eV on average, and was up to about 1 eV too narrow in ionic ones."}, "notes": ["The change that spin–orbit coupling makes to the gap is from HSE06 made self-consistent with it.", "In our tests on 16 gaps under 4 eV, HSE06 with the coupling was 0.2 eV narrower than measured on average, and it can be 1 eV narrower in an ionic crystal.", "Coordinates of k are in the reciprocal axes of the conventional cell."], "caution": "The crystal's structure or ground state is in some doubt; see the notes after the results.", "structure": {"cell": {"a": 3.413, "b": 11.507, "c": 10.723}, "sites": [["Bi", "2a", 0, 0.1807, 0], ["Bi", "2a", 0, 0.3056, 0.4818], ["Bi", "2b", 0.5, 0.0928, 0.6482], ["Bi", "2b", 0.5, 0.399, 0.1583], ["O", "2a", 0, -0.0089, 0.5463], ["O", "2a", 0, 0.2234, 0.6569], ["O", "2a", 0, 0.3621, 1.0216], ["O", "2a", 0, 0.352, 0.2985], ["O", "2b", 0.5, 0.1675, 0.8791], ["O", "2b", 0.5, 0.2077, 0.1286], ["O", "2b", 0.5, 0.1847, 0.4634], ["O", "2b", 0.5, 0.4125, 0.5272]], "relaxed_in": "r²SCAN", "starting_structure": "a calculated one from the Materials Project"}, "values": {"band_gap_eV": 1.77, "gap_type": "indirect", "valence_top_at": "zone-boundary point k = (0.5, 0, 0)", "conduction_bottom_at": "zone-boundary point k = (0, 0.5, 0)", "least_direct_gap_eV": 2.06, "least_direct_gap_at": "zone-boundary point k = (0, 0.5, 0)", "band_gap_with_spin_orbit_eV": 1.66, "least_direct_gap_with_spin_orbit_eV": 1.95}, "measured": ["Measured on BiO2 (C2/c): band gap 2.0 eV (powder).", "Measured on Bi2O4 (monoclinic, C2/c): optical gap 2.0 eV (powder, UV-Vis diffuse reflectance)."], "ground_state": {"method": "r²SCAN", "program": "dft", "energy_above_hull_meV_per_atom": 136, "band_gap_eV": 1.07, "band_gap_with_spin_orbit_eV": 0.99, "magnetic_order": "none"}, "notes_on_the_results": {"notes": ["The remaining notes are on the crystal's structure and ground state.", "The crystal's relaxation moved far from the starting structure.", "The crystal lies 136 meV per atom above another structure of this formula, a measured one (COD 9009765) in space group C2/c."]}, "run_times": {"this_property": ["HSE06 single point (24 atoms, 48 k-points): 1.7 min on 32 vCPUs (Intel Xeon).", "HSE06 single point with band energies (24 atoms, 12 k-points, bands at 2 k-points): 72 s on 16 vCPUs (AMD EPYC).", "HSE06+SOC single point with band energies (24 atoms, 12 k-points, bands at 2 k-points): 11 min on 32 vCPUs (Intel Xeon).", "Together these used 7.2 vCPU-hours."]}}